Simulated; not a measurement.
{"material": "amorphous Al₀.₇Ti₀.₃O₁.₆₅ on monolayer WSe₂", "family": "amorphous insulators on monolayer channels", "design": {"channel": "WSe2", "host": "Al", "guest": "Ti", "share": 0.3, "nitrogen": 0}, "what": "one periodic stack of amorphous Al₀.₇Ti₀.₃O₁.₆₅ and monolayer WSe₂, with two interfaces", "formula": "Al36Ti16W12H8O90Se24", "method": "A stack is periodic, with one perfect trigonal prismatic sheet of 12 formula units between the two faces of a film of the insulator. The film was melted and quenched alone by the learned potential PET-MAD, with every mass set to 25 u, and four hydrogens on each face, which extra anions balance (two H₂O in an oxide). Restraints kept it within 21 Å, the anions apart, and each hydrogen on an anion near its face. That potential, with D3's dispersion, laid the sheet on the film and set the stack's height. Then r²SCAN+rVV10 relaxed its atoms for up to about eight steps at Γ, and r²SCAN at one other k-point lined up the sheet and the film's middle by the potentials at their atoms. The insulator's edges are medians over 6 cells of the glass alone, which PET-MAD quenched and r²SCAN relaxed. They are from PBE0 with 1/ε∞ of exact exchange, in one snapshot of PET-MAD's zero-point and 300 K vibrations. The sheet is cut from the 2H crystal, as r²SCAN+rVV10 relaxes that. Its edges are the free sheet's in HSE06, each moved as spin–orbit coupling moves r²SCAN's. The code is our DFT code, but for the crystal, the spin–orbit shifts and the glass's ε∞, which are VASP's.", "check_against_measurements": {"summary": "This method failed its check, against 20 barriers for holes by photoemission on MoS₂ and WS₂ of one or more layers. A change of insulator was 1.31 eV off (root mean square), where 0.5 was allowed and predicting no change gives 1.28. The values were 1.0 eV off, and the worst, one each of TiO₂ and ZnO, 2.5 eV. Three changes of channel on silica were 0.95 eV off, against 0.57. Six conduction edges by internal photoemission were from 0.4 eV too low to 1.4 eV too high. These figures are from before hydrogen was tethered to the anions in the melt. The channel's gap, which the barrier for electrons subtracts, is unchecked, as are the density, the permittivity and the bonds.", "properties": {}}, "caveats": ["The barriers rest on the dipoles of the film's faces, which the potential and the assumed amount of hydrogen set, and the standard errors leave that out. The potential feels no long-range field, and nothing keeps a film unpolarised. So a stack's barriers are for the film's middle, between faces whose own can differ by 2 eV. An insulator that is grown on a sheet may meet it quite differently, and its screening of the sheet's gap isn't included.", "A stack has a gap if r²SCAN gives it over 0.3 eV at its one k-point. The others are averaged in, and the mean is unsound if they are the majority.", "By our own rule, a cell is partly crystallised if its cations' strongest Bragg peak is over half a perfect crystal's. Glassy ones have 0.15 to 0.4 of it, and some lie between.", "The hybrid's gaps of these glasses can miss those of real films by about 2 eV either way. Silica's is 9.9 eV against a measured 8.9 (Afanas'ev and Stesmans, 2000).", "The quick quench leaves defects in some films, such as molecules of water, or silicon with under four anions."], "this_stack": {"electron_barrier_ev": 0.128, "hole_barrier_ev": 4.173, "r2scan_gap_at_one_k_point_ev": 0.869}, "mean_of_all_stacks": {"electron_barrier_ev": 0.297, "hole_barrier_ev": 3.999, "percent_with_a_gap": 87.5}, "partly_crystallised": false, "strongest_bragg_peak_of_the_cations": 0.227, "closest_pair_across_without_hydrogen": {"atoms": "Se–O", "angstrom": 2.94}, "hydrogens_on_no_anion": 0, "oxygens_with_two_or_more_hydrogens": 0, "quench_ps": 13.8, "structure_from_learned_potential": {"lattice_angstrom": [[11.424, 0.0, 0.0], [-5.712, 9.894, 0.0], [0.0, 0.0, 26.344]], "sites_fractional": [["W", 0.1577, 0.6617, 0.0711], ["Se", 0.8253, 0.3276, 0.0072], ["Se", 0.8241, 0.3267, 0.1321], ["W", 0.3238, 0.9938, 0.0706], ["Se", 0.9921, 0.6616, 0.0072], ["Se", 0.9906, 0.662, 0.1331], ["W", 0.1579, 0.1612, 0.0706], ["Se", 0.8244, 0.8281, 0.0072], ["Se", 0.824, 0.8273, 0.1334], ["W", 0.325, 0.4942, 0.071], ["Se", 0.9919, 0.1615, 0.0071], ["Se", 0.9913, 0.1612, 0.1338], ["W", 0.49, 0.827, 0.0706], ["Se", 0.1587, 0.4954, 0.0084], ["Se", 0.1575, 0.4941, 0.134], ["W", 0.4904, 0.3274, 0.0702], ["Se", 0.158, 0.9947, 0.0073], ["Se", 0.1574, 0.9943, 0.1339], ["W", 0.657, 0.6609, 0.0701], ["Se", 0.324, 0.3278, 0.0073], ["Se", 0.3246, 0.3271, 0.1341], ["W", 0.8254, 0.9948, 0.0705], ["Se", 0.4901, 0.6611, 0.0072], ["Se", 0.4915, 0.6616, 0.1338], ["W", 0.6567, 0.1603, 0.0699], ["Se", 0.3231, 0.8264, 0.008], ["Se", 0.3248, 0.8284, 0.1344], ["W", 0.8244, 0.4954, 0.0699], ["Se", 0.4902, 0.1598, 0.0071], ["Se", 0.4912, 0.161, 0.1334], ["W", 0.9913, 0.8283, 0.0703], ["Se", 0.6572, 0.4941, 0.007], ["Se", 0.6569, 0.4944, 0.1328], ["W", 0.9924, 0.3275, 0.0704], ["Se", 0.6578, 0.9934, 0.0077], ["Se", 0.6574, 0.9946, 0.1331], ["O", 0.8176, 0.8331, 0.3277], ["O", 0.2337, 0.4662, 0.3888], ["O", 0.0289, 0.7254, 0.4854], ["Ti", 0.3962, 0.4237, 0.5129], ["O", 0.9522, 0.2042, 0.527], ["O", 0.6243, 0.3678, 0.5805], ["O", 0.4724, 0.9177, 0.9119], ["Al", 0.8879, 0.2943, 0.4905], ["Ti", 0.7243, 0.8729, 0.4863], ["O", 0.5638, 0.5464, 0.3562], ["Al", 0.9436, 0.4257, 0.7671], ["O", 0.6122, 0.516, 0.5052], ["O", 0.6221, 0.8573, 0.3509], ["Al", 0.1652, 0.5023, 0.8304], ["O", 0.2039, 0.8262, 0.7373], ["O", 0.3507, 0.1305, 0.3618], ["Ti", 0.6026, 0.2102, 0.5653], ["Al", 0.1021, 0.7287, 0.6856], ["Al", 0.0677, 0.2082, 0.6444], ["O", 0.6901, 0.695, 0.5972], ["Al", 0.7715, 0.9586, 0.3113], ["O", 0.8277, 0.7839, 0.5019], ["O", 0.1245, 0.8651, 0.6441], ["O", 0.7931, 0.1031, 0.3465], ["O", 0.9216, 0.6314, 0.6805], ["O", 0.5136, 0.1516, 0.4984], ["O", 0.4211, 0.7037, 0.5982], ["Ti", 0.1557, 0.1044, 0.5394], ["O", 0.3566, 0.9093, 0.8088], ["O", 0.3631, 0.8758, 0.6372], ["Al", 0.6064, 0.791, 0.5865], ["O", 0.2961, 0.6811, 0.8427], ["O", 0.2811, 0.6845, 0.4563], ["O", 0.0129, 0.9618, 0.5737], ["O", 0.5826, 0.8851, 0.8192], ["Al", 0.5997, 0.2227, 0.4392], ["Al", 0.1921, 0.1129, 0.3426], ["O", 0.8014, 0.5604, 0.4311], ["O", 0.0859, 0.5789, 0.79], ["Ti", 0.434, 0.5674, 0.7535], ["O", 0.0948, 0.1656, 0.3802], ["O", 0.2315, 0.4372, 0.5065], ["O", 0.292, 0.9347, 0.4468], ["O", 0.0788, 0.0808, 0.4792], ["O", 0.8948, 0.0593, 0.6392], ["Ti", 0.4788, 0.3575, 0.3451], ["O", 0.1324, 0.1025, 0.6664], ["Al", 0.2971, 0.9946, 0.6286], ["Ti", 0.4252, 0.7758, 0.6807], ["Al", 0.7907, 0.4516, 0.6975], ["O", 0.0498, 0.5602, 0.4175], ["O", 0.5627, 0.3413, 0.4077], ["O", 0.6769, 0.5039, 0.6655], ["O", 0.5659, 0.0811, 0.3996], ["O", 0.4458, 0.4687, 0.5856], ["Al", 0.0984, 0.3566, 0.557], ["O", 0.47, 0.4122, 0.7566], ["Al", 0.4414, 0.7812, 0.4846], ["O", 0.0947, 0.9648, 0.3112], ["Ti", 0.8252, 0.136, 0.585], ["Al", 0.1639, 0.3289, 0.3469], ["O", 0.3937, 0.3201, 0.6664], ["Al", 0.5585, 0.1108, 0.6679], ["Al", 0.8758, 0.2678, 0.3188], ["O", 0.5673, 0.6742, 0.7874], ["O", 0.6468, 0.27, 0.6972], ["O", 0.6861, 0.1615, 0.795], ["Al", 0.6726, 0.9989, 0.3968], ["Al", 0.6619, 0.7273, 0.3611], ["Al", 0.7384, 0.6424, 0.5432], ["O", 0.4281, 0.5982, 0.681], ["O", 0.4667, 0.1228, 0.6129], ["O", 0.0415, 0.3211, 0.3086], ["O", 0.1499, 0.2358, 0.5822], ["O", 0.5175, 0.9826, 0.7183], ["O", 0.615, 0.8546, 0.6518], ["O", 0.4521, 0.1744, 0.7714], ["O", 0.7726, 0.9901, 0.7391], ["O", 0.0157, 0.3337, 0.7925], ["O", 0.0026, 0.4563, 0.5202], ["Al", 0.362, 0.5336, 0.6209], ["O", 0.7077, 0.7233, 0.4244], ["Al", 0.6548, 0.0109, 0.7706], ["O", 0.2493, 0.8177, 0.3623], ["O", 0.119, 0.3332, 0.6932], ["Al", 0.6338, 0.26, 0.7662], ["O", 0.9714, 0.2986, 0.614], ["Al", 0.7754, 0.9291, 0.6819], ["O", 0.1953, 0.4757, 0.6066], ["O", 0.8508, 0.8238, 0.6723], ["O", 0.178, 0.6296, 0.6724], ["O", 0.0121, 0.8037, 0.3977], ["O", 0.8447, 0.3943, 0.3474], ["Al", 0.8958, 0.7349, 0.4484], ["Al", 0.0772, 0.4492, 0.6607], ["O", 0.7784, 0.3151, 0.446], ["O", 0.3464, 0.0657, 0.6926], ["O", 0.5806, 0.8874, 0.4482], ["O", 0.6798, 0.1272, 0.6198], ["O", 0.8748, 0.6366, 0.3146], ["O", 0.4317, 0.4687, 0.444], ["O", 0.7765, 0.2739, 0.2677], ["Al", 0.532, 0.4052, 0.6267], ["O", 0.7842, 0.4267, 0.7676], ["O", 0.0056, 0.3037, 0.4401], ["O", 0.3756, 0.7239, 0.7445], ["Ti", 0.606, 0.5224, 0.4349], ["O", 0.8221, 0.0207, 0.4389], ["Ti", 0.166, 0.4898, 0.4438], ["Al", 0.3198, 0.7738, 0.5833], ["Ti", 0.391, 0.9951, 0.3642], ["Al", 0.8732, 0.4653, 0.4083], ["O", 0.5941, 0.3717, 0.2983], ["O", 0.1497, 0.6941, 0.573], ["Ti", 0.0163, 0.9446, 0.6399], ["O", 0.2953, 0.2967, 0.3225], ["O", 0.8632, 0.623, 0.5768], ["Al", 0.8031, 0.662, 0.6433], ["Al", 0.9642, 0.8124, 0.333], ["O", 0.1187, 0.4297, 0.8898], ["Al", 0.1359, 0.311, 0.7593], ["Al", 0.3563, 0.9967, 0.5074], ["O", 0.2686, 0.4645, 0.7879], ["O", 0.3353, 0.2532, 0.5144], ["Al", 0.2429, 0.7358, 0.7841], ["Al", 0.4311, 0.8477, 0.8522], ["O", 0.2043, 0.2044, 0.7597], ["O", 0.7552, 0.2221, 0.5365], ["Al", 0.0029, 0.1439, 0.4382], ["O", 0.5493, 0.7305, 0.5169], ["Al", 0.367, 0.9908, 0.7505], ["Ti", 0.3473, 0.2257, 0.7248], ["O", 0.9324, 0.4167, 0.6987], ["O", 0.2597, 0.0094, 0.5573], ["Ti", 0.1641, 0.7633, 0.4225], ["O", 0.7315, 0.9474, 0.5515], ["O", 0.835, 0.5138, 0.2263], ["O", 0.4649, 0.0059, 0.3028], ["O", 0.7872, 0.0011, 0.2487], ["Ti", 0.0015, 0.6157, 0.5394], ["Ti", 0.787, 0.4674, 0.2918], ["O", 0.4031, 0.8757, 0.5297], ["H", 0.8211, 0.4431, 0.2027], ["H", 0.8176, 0.9587, 0.2248], ["H", 0.5449, 0.0849, 0.2901], ["H", 0.7802, 0.2399, 0.2347], ["H", 0.5544, 0.0034, 0.912], ["H", 0.485, 0.4048, 0.7922], ["H", 0.1717, 0.4912, 0.9162], ["H", 0.5869, 0.8007, 0.8086]]}, "structure_after_r2scan": {"lattice_angstrom": [[11.424, 0.0, 0.0], [-5.712, 9.894, 0.0], [0.0, 0.0, 26.344]], "sites_fractional": [["W", 0.1564, 0.6791, 0.0721], ["Se", 0.8239, 0.3452, 0.0082], ["Se", 0.8234, 0.3435, 0.1333], ["W", 0.3233, 0.0116, 0.0717], ["Se", 0.9906, 0.6791, 0.0079], ["Se", 0.9906, 0.6804, 0.1347], ["W", 0.1566, 0.1787, 0.0714], ["Se", 0.8234, 0.8459, 0.0083], ["Se", 0.8235, 0.8451, 0.1348], ["W", 0.3244, 0.5123, 0.0718], ["Se", 0.9904, 0.1784, 0.0076], ["Se", 0.9912, 0.1789, 0.1353], ["W", 0.4891, 0.8447, 0.0716], ["Se", 0.1578, 0.5131, 0.0091], ["Se", 0.1571, 0.5117, 0.1352], ["W", 0.4899, 0.3448, 0.0711], ["Se", 0.1571, 0.0121, 0.008], ["Se", 0.1567, 0.0121, 0.1349], ["W", 0.656, 0.6785, 0.0714], ["Se", 0.3232, 0.3455, 0.008], ["Se", 0.3239, 0.345, 0.1349], ["W", 0.8245, 0.0131, 0.0718], ["Se", 0.4897, 0.679, 0.0079], ["Se", 0.4903, 0.6789, 0.1351], ["W", 0.6551, 0.1775, 0.0712], ["Se", 0.3217, 0.8442, 0.0085], ["Se", 0.3233, 0.8454, 0.1355], ["W", 0.8236, 0.5131, 0.0713], ["Se", 0.4891, 0.1774, 0.0077], ["Se", 0.4899, 0.1787, 0.135], ["W", 0.9905, 0.8457, 0.0714], ["Se", 0.6567, 0.5122, 0.0078], ["Se", 0.6555, 0.5116, 0.1345], ["W", 0.9915, 0.3444, 0.0713], ["Se", 0.6573, 0.0116, 0.0087], ["Se", 0.6559, 0.0117, 0.1348], ["O", 0.8156, 0.8317, 0.3343], ["O", 0.2347, 0.4654, 0.3895], ["O", 0.0382, 0.7195, 0.4882], ["Ti", 0.391, 0.412, 0.5117], ["O", 0.9526, 0.1979, 0.5239], ["O", 0.6229, 0.3597, 0.5788], ["O", 0.4721, 0.9036, 0.9123], ["Al", 0.8857, 0.2906, 0.4895], ["Ti", 0.7174, 0.8643, 0.4831], ["O", 0.5625, 0.5456, 0.3559], ["Al", 0.9444, 0.4184, 0.7664], ["O", 0.6074, 0.5121, 0.5047], ["O", 0.6188, 0.8603, 0.35], ["Al", 0.1666, 0.4958, 0.8299], ["O", 0.2052, 0.8184, 0.7367], ["O", 0.3526, 0.1303, 0.3627], ["Ti", 0.603, 0.202, 0.5656], ["Al", 0.1031, 0.7215, 0.6852], ["Al", 0.0647, 0.2002, 0.6431], ["O", 0.6886, 0.6889, 0.5953], ["Al", 0.7747, 0.9592, 0.3132], ["O", 0.8272, 0.7773, 0.4978], ["O", 0.1251, 0.8586, 0.6441], ["O", 0.794, 0.1043, 0.3476], ["O", 0.9222, 0.6255, 0.6786], ["O", 0.513, 0.1476, 0.4985], ["O", 0.4187, 0.696, 0.5967], ["Ti", 0.1516, 0.0952, 0.5393], ["O", 0.3581, 0.9033, 0.8087], ["O", 0.3614, 0.869, 0.6378], ["Al", 0.6043, 0.7849, 0.5854], ["O", 0.2976, 0.674, 0.8412], ["O", 0.2805, 0.6822, 0.4559], ["O", 0.0094, 0.9504, 0.5724], ["O", 0.584, 0.8796, 0.8183], ["Al", 0.5989, 0.2235, 0.4396], ["Al", 0.1925, 0.1117, 0.3447], ["O", 0.8019, 0.5684, 0.4305], ["O", 0.0866, 0.5716, 0.789], ["Ti", 0.4344, 0.5608, 0.7529], ["O", 0.0949, 0.1649, 0.3821], ["O", 0.2281, 0.4289, 0.5046], ["O", 0.2859, 0.9304, 0.4498], ["O", 0.0762, 0.0709, 0.4785], ["O", 0.8923, 0.0506, 0.6374], ["Ti", 0.4787, 0.3567, 0.3455], ["O", 0.1289, 0.094, 0.664], ["Al", 0.2985, 0.991, 0.6306], ["Ti", 0.421, 0.7659, 0.6809], ["Al", 0.7925, 0.4466, 0.6967], ["O", 0.0481, 0.5591, 0.4173], ["O", 0.5656, 0.3414, 0.4069], ["O", 0.6765, 0.496, 0.6639], ["O", 0.5668, 0.0843, 0.3989], ["O", 0.4436, 0.4605, 0.5846], ["Al", 0.0967, 0.3501, 0.5558], ["O", 0.4755, 0.4101, 0.7547], ["Al", 0.4396, 0.7812, 0.4845], ["O", 0.0937, 0.9617, 0.3146], ["Ti", 0.8253, 0.1251, 0.5821], ["Al", 0.1628, 0.3266, 0.3479], ["O", 0.3939, 0.3094, 0.6649], ["Al", 0.569, 0.1058, 0.6677], ["Al", 0.8751, 0.2674, 0.3188], ["O", 0.5693, 0.6675, 0.7862], ["O", 0.6501, 0.2649, 0.6967], ["O", 0.6941, 0.1585, 0.7933], ["Al", 0.6709, 0.9999, 0.3966], ["Al", 0.6507, 0.7257, 0.3619], ["Al", 0.7382, 0.639, 0.5411], ["O", 0.4258, 0.5905, 0.6799], ["O", 0.4706, 0.1161, 0.6151], ["O", 0.0414, 0.322, 0.31], ["O", 0.1472, 0.2277, 0.5807], ["O", 0.5191, 0.9794, 0.7182], ["O", 0.6119, 0.8468, 0.6505], ["O", 0.4576, 0.1709, 0.7715], ["O", 0.7723, 0.9842, 0.7371], ["O", 0.0157, 0.3251, 0.7905], ["O", 0.0032, 0.4489, 0.5207], ["Al", 0.3608, 0.5266, 0.6197], ["O", 0.6668, 0.7158, 0.4275], ["Al", 0.6569, 0.0053, 0.7701], ["O", 0.2664, 0.8223, 0.3626], ["O", 0.1201, 0.3261, 0.6918], ["Al", 0.6383, 0.2551, 0.7658], ["O", 0.9705, 0.2894, 0.6121], ["Al", 0.7727, 0.9212, 0.68], ["O", 0.1941, 0.4686, 0.6053], ["O", 0.8476, 0.8152, 0.6712], ["O", 0.1814, 0.6231, 0.6726], ["O", 0.0211, 0.8025, 0.3993], ["O", 0.8406, 0.3903, 0.3482], ["Al", 0.9156, 0.735, 0.452], ["Al", 0.0788, 0.4429, 0.6601], ["O", 0.7778, 0.3209, 0.4476], ["O", 0.3386, 0.0582, 0.6946], ["O", 0.5779, 0.8941, 0.4491], ["O", 0.6838, 0.1209, 0.6186], ["O", 0.8733, 0.6337, 0.3185], ["O", 0.4236, 0.4484, 0.4426], ["O", 0.7789, 0.2776, 0.2674], ["Al", 0.5311, 0.3977, 0.6253], ["O", 0.7864, 0.4229, 0.7667], ["O", 0.0019, 0.3008, 0.4386], ["O", 0.377, 0.7172, 0.7445], ["Ti", 0.6022, 0.5235, 0.4347], ["O", 0.8192, 0.016, 0.4383], ["Ti", 0.1615, 0.4856, 0.4435], ["Al", 0.3184, 0.7681, 0.5838], ["Ti", 0.4007, 0.0011, 0.3596], ["Al", 0.8705, 0.4683, 0.4077], ["O", 0.5923, 0.3687, 0.2987], ["O", 0.1469, 0.6831, 0.5758], ["Ti", 0.0151, 0.9349, 0.6393], ["O", 0.2932, 0.2937, 0.324], ["O", 0.8609, 0.6171, 0.5753], ["Al", 0.8012, 0.6547, 0.6419], ["Al", 0.9619, 0.8092, 0.3358], ["O", 0.1134, 0.4194, 0.8878], ["Al", 0.1374, 0.3041, 0.7583], ["Al", 0.3552, 0.995, 0.509], ["O", 0.2693, 0.4572, 0.7871], ["O", 0.3328, 0.2421, 0.5135], ["Al", 0.243, 0.7295, 0.7844], ["Al", 0.4318, 0.8403, 0.8523], ["O", 0.2065, 0.1981, 0.7581], ["O", 0.753, 0.2101, 0.535], ["Al", 0.0005, 0.1403, 0.4398], ["O", 0.5457, 0.7288, 0.5159], ["Al", 0.3682, 0.9859, 0.7509], ["Ti", 0.3532, 0.2226, 0.7252], ["O", 0.934, 0.4112, 0.6976], ["O", 0.2607, 0.0066, 0.5599], ["Ti", 0.175, 0.7642, 0.4216], ["O", 0.7312, 0.9394, 0.5505], ["O", 0.8352, 0.5209, 0.2281], ["O", 0.4776, 0.0223, 0.299], ["O", 0.8013, 0.0075, 0.2517], ["Ti", 0.0012, 0.6063, 0.5411], ["Ti", 0.7863, 0.4667, 0.2921], ["O", 0.4, 0.872, 0.5306], ["H", 0.837, 0.4612, 0.2022], ["H", 0.8303, 0.9698, 0.2254], ["H", 0.5528, 0.1022, 0.284], ["H", 0.7846, 0.2487, 0.2335], ["H", 0.5641, 0.9737, 0.9171], ["H", 0.5034, 0.4101, 0.7894], ["H", 0.1575, 0.475, 0.9167], ["H", 0.5894, 0.7962, 0.8084]]}, "definitions": "The barrier for holes is the channel's valence edge less the insulator's, and that for electrons is the insulator's conduction edge less the channel's. By our own rule, the glass's valence edge passes over one filled level for every 20 anions, which in oxides usually puts it 0.2 to 0.7 eV under the highest, and with nitrogen can put it further. Its conduction edge passes over up to as many empty levels that are spread over fewer than ten atoms.", "run_times": ["r²SCAN and HSE06 on the channel in our DFT code, 2 runs (3 to 12 atoms): 24 to 45 s each on 16 vCPUs (AMD EPYC, Intel Xeon).", "melt, quench and vibrations of the glass with PET-MAD, 6 runs (114 atoms): 2,612 to 3,048 s each on 4 vCPUs (AMD EPYC).", "r²SCAN relaxation of the glass in our DFT code, 6 runs (114 atoms): 104 to 600 s each on 16 vCPUs (AMD EPYC, Intel Xeon).", "levels of the glass in our DFT code, once with HSE06 and twice with dielectric-dependent PBE0, 6 runs (114 atoms): 201 to 953 s each on 16 vCPUs (AMD EPYC).", "melt and quench of the film with PET-MAD, 16 runs (150 atoms): 995 to 2,243 s each on 4 vCPUs (AMD EPYC, Intel Xeon).", "relaxation of the sheet on the film with PET-MAD and D3, 16 runs (186 atoms): 412 to 1,109 s each on 4 vCPUs (AMD EPYC).", "r²SCAN+rVV10 relaxation of the stack in our DFT code, 16 runs (186 atoms): 77 to 430 s each on 16 vCPUs (AMD EPYC, Intel Xeon)."]}